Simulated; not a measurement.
{"formula": "BiTiS2", "space_group": "R-3m", "property": "plasma frequency and Fermi velocity", "method": {"name": "r²SCAN", "program": "The DFT code and BoltzTraP2 26.3.1", "known_error": "In our tests on 28 metals, its plasma frequencies missed the measured ones by 13% in the median and were mostly too high, most of all in the magnets Fe and FeSn, at 1.7 and 2.6 times the measured."}, "notes": ["BoltzTraP2 interpolated the bands from 5753 irreducible k-points. The sums over the Fermi surface are at 300 K, without spin–orbit coupling. The plasma frequency is Drude's, unscreened. All electrons are taken to have one mean free path λ, which isn't calculated. Correlations that make electrons heavier are left out."], "values": {"plasma_frequency_eV": 5.18, "rms_fermi_velocity_1e5_m_per_s": 6.32, "resistivity_times_mean_free_path_1e-16_ohm_m2": 13.0, "lowest_plasma_frequency_eV": 4.09, "highest_plasma_frequency_eV": 5.65, "resistivity_times_mean_free_path_along_best_axis_1e-16_ohm_m2": 11.5, "resistivity_times_mean_free_path_along_worst_axis_1e-16_ohm_m2": 17.8}, "structure": {"cell": {"a": 3.444, "c": 25.653}, "sites": [["Bi", "3a", 0, 0, 0], ["Ti", "3b", 0, 0, 0.5], ["S", "6c", 0, 0, 0.1112]], "relaxed_in": "r²SCAN", "starting_structure": "a calculated one from the Alexandria database"}, "ground_state": {"method": "r²SCAN", "program": "dft", "energy_above_hull_meV_per_atom": 35, "magnetic_order": "none"}, "notes_on_the_results": {"notes": ["The plasma frequency is 5.65 eV in the ab plane and 4.09 along c, with a root mean square of 5.18. On their own k-mesh, these sums have 0.57 states per eV and atom at the Fermi level.", "The resistivity times λ is 11.5 × 10⁻¹⁶ Ω m² in the ab plane and 17.8 along c, with a harmonic mean of 13.0."]}, "run_times": {"this_property": ["r²SCAN single point with band energies, 6 runs (4 atoms, 675 k-points): from 13 s (bands at 111 k-points) to 21 s (bands at 320 k-points) on 4 vCPUs (AMD EPYC), summing to 1.7 min.", "r²SCAN single point with band energies, 7 runs (4 atoms, 675 k-points): from 8 s (bands at 954 k-points) to 11 s (bands at 1,438 k-points) on 16 vCPUs (AMD EPYC), summing to 67 s.", "BoltzTraP2, band interpolation and Boltzmann transport, 4 runs (4 atoms, 3 bands): from 9 s (111 irreducible k-points) to 25 s (1,909 irreducible k-points) on 4 vCPUs (AMD EPYC), summing to 54 s.", "BoltzTraP2, band interpolation and Boltzmann transport (4 atoms, 3 bands, 5,753 irreducible k-points): 2.4 min on 32 vCPUs (AMD EPYC).", "Together these used 1.7 vCPU-hours."]}}